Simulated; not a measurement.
{"formula": "BaCa2PtO5", "space_group": "Immm", "property": "elastic stiffness", "method": {"name": "r²SCAN, from the stresses under strains of about 1% with the atoms relaxed, at 0 K", "program": "dft", "known_error": "In our tests of r²SCAN on semiconductors and insulators without moments, the bulk modulus was typically 6% from the measured one (167 crystals), and the shear modulus 4%, mostly too high (57). The strained cells have tetrahedra with Blöchl's correction."}, "notes": ["The constants are the independent ones, in Voigt's notation, with x along a and y in the plane of a and b.", "The first three moduli are a polycrystal's, as Hill's means of Reuss's and Voigt's bounds, and they give the sound speeds and the Debye temperature. The hydrostatic bulk modulus is a single crystal's, in the limit of zero pressure. The minimum conductivity is Cahill's estimate of what vibrations alone would carry in the same solid fully disordered, at high temperature, and isn't the crystal's.", "An elastically stable crystal can still have unstable vibrations.", "The values leave out spin–orbit coupling."], "caution": "The crystal's structure or ground state is in some doubt; see the notes after the results.", "structure": {"cell": {"a": 3.919, "b": 5.79, "c": 11.159}, "sites": [["Ba", "2a", 0, 0, 0], ["Ca", "4j", 0.5, 0, 0.2876], ["Pt", "2c", 0.5, 0.5, 0], ["O", "2d", 0.5, 0, 0.5], ["O", "8l", 0, 0.2346, 0.3639]], "relaxed_in": "r²SCAN", "starting_structure": "a calculated one from the Alexandria database"}, "values": {"bulk_modulus_GPa": 130, "shear_modulus_GPa": 72.4, "young_modulus_GPa": 183, "poisson_ratio": 0.27, "elastically_stable": true, "elastic_constants_GPa": {"C11": 331, "C12": 34.6, "C13": 64.6, "C22": 237, "C23": 81.7, "C33": 248, "C44": 72.4, "C55": 71.0, "C66": 36.9}, "density_g_per_cm3": 6.46, "hydrostatic_bulk_modulus_GPa": 129, "bulk_modulus_bounds_GPa": [129, 131], "shear_modulus_bounds_GPa": [66.5, 78.4], "universal_anisotropy_index": 0.91, "bulk_over_shear_modulus": 1.8, "young_moduli_along_x_y_z_GPa": [314, 209, 211], "linear_compressibilities_along_x_y_z_per_TPa": [2.22, 3.06, 2.45], "longitudinal_sound_speed_km_per_s": 5.92, "transverse_sound_speed_km_per_s": 3.35, "mean_sound_speed_km_per_s": 3.72, "debye_temperature_K": 459, "minimum_lattice_thermal_conductivity_W_per_m_K": 1.2}, "ground_state": {"method": "r²SCAN", "program": "dft", "energy_above_hull_meV_per_atom": 33, "magnetic_order": "none"}, "notes_on_the_results": {"notes": ["The remaining notes are on the crystal's structure and ground state.", "In r²SCAN, a gap as narrow as this crystal's is often half the real one, or less."]}, "run_times": {"this_property": ["r²SCAN relaxation in a fixed cell for the elastic constants, 6 runs (9 atoms, 17×17×17 k-mesh): from 43 s (4 steps) to 60 s (5 steps) on 16 vCPUs (AMD EPYC), summing to 5.0 min."]}}